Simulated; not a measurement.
{"formula": "TlFeF3", "space_group": "Cmmm", "property": "magnetic ordering temperature, exchange couplings and magnons", "method": {"name": "r²SCAN+U (U = 2.5 eV on Fe) fit to collinear orders' energies, with a classical Monte Carlo", "program": "The DFT code and UppASD 6.0.2", "known_error": "On oxides and fluorides with a U it was mostly too low, and came within a quarter of the measured ordering temperature for 7 of 9 in our first test but only 1 of 11 in a second, where it gave 0.1 to 2 times the measured one, and it was far too high for a ferromagnetic iodide."}, "notes": ["The couplings are from the energies of collinear orders, with the relaxed crystal held. 15 runs were made, in cells of up to 20 atoms. The k-meshes have 32 to 64 points.", "The magnons are from linear spin-wave theory without anisotropy.", "The Curie–Weiss temperature is much rougher than an ordering temperature, and can have the wrong sign where couplings compete.", "A coupling's neighbours are the number of such pairs that an atom of its first site has, on average.", "With the same couplings, quantum spins S would have mean-field and Curie–Weiss temperatures (S + 1)/S times as large as these classical ones.", "With a U the couplings and magnons may still be too strong. Classical spins order too low, which can hide that in the temperature.", "The values leave out spin–orbit coupling.", "The remaining notes are on the crystal's structure and ground state.", "In our tests on five chlorides and bromides, the gap in r²SCAN with a U was up to 1.5 eV too narrow. We have tested no fluoride, whose gap may be several eV too narrow.", "With spin–orbit coupling a gap in r²SCAN+U is usually too narrow, so it needn't be nearer the real one than the gap without.", "r²SCAN+U can choose the wrong magnetic order, or give one to a crystal that really has none.", "With a U, an order of the d orbitals can distort a crystal far more than it really does."], "structure": {"cell": {"a": 5.764, "b": 5.97, "c": 4.247}, "sites": [["Tl", "2a", 0, 0, 0], ["Fe", "2c", 0.5, 0, 0.5], ["F", "2b", 0.5, 0, 0], ["F", "4f", 0.25, 0.25, 0.5]], "relaxed_in": "r²SCAN+U (U = 2.5 eV on Fe)", "starting_structure": "a calculated one from the Materials Cloud three-dimensional crystals database, as copied in the data set Massive Atomic Diversity"}, "values": {"neel_temperature_K": 92, "mean_field_temperature_K": 130, "curie_weiss_temperature_K": -142, "model_keeps_the_order": true, "magnon_bandwidth_meV": 17, "fastest_magnon_speed_km_per_s": 6.2, "mean_spins_with_what_they_induce_μB": {"Fe": 4.0}, "chief_couplings": [{"pair": "Fe–Fe", "distance_Å": 4.15, "neighbours": 4, "spins": "opposed", "J_meV": -6.03}, {"pair": "Fe–Fe", "distance_Å": 4.25, "neighbours": 2, "spins": "opposed", "J_meV": -5.43}, {"pair": "Fe–Fe", "distance_Å": 5.76, "neighbours": 2, "spins": "parallel", "J_meV": -0.13}, {"pair": "Fe–Fe", "distance_Å": 5.94, "neighbours": 8, "spins": "parallel", "J_meV": -0.11}, {"pair": "Fe–Fe", "distance_Å": 5.97, "neighbours": 2, "spins": "parallel", "J_meV": -0.12}, {"pair": "Fe–Fe", "distance_Å": 7.16, "neighbours": 4, "spins": "opposed", "J_meV": -0.01}, {"pair": "Fe–Fe", "distance_Å": 8.3, "neighbours": 4, "spins": "parallel", "J_meV": -0.04}]}, "measured": ["Measured on TlFeF3 (Pm-3m): Néel temperature 100 K."], "ground_state": {"method": "r²SCAN+U", "program": "dft", "energy_above_hull_meV_per_atom": 0, "magnetic_order": "antiferromagnetic"}, "notes_on_the_results": {"notes": ["They are fitted to E = −Σ J e·e over pairs of unit vectors, so a positive J favours parallel spins. There are 7 couplings, out to 8.3 Å, which take in those of longer bonds. The fit has no separate term for one bond within that reach. The fit misses the energies by 0.02 meV per spin, where those energies span 35 meV per spin.", "All of one atom's couplings add up to: Fe +33.5 meV. In such a sum each counts as positive where it favours this order. In the model, parallel spins lie 35 meV per spin above this order, with the structure held.", "In the model this order is stable against every small turn, so no spiral, canting or other order lies lower.", "The remaining notes are on the crystal's structure and ground state.", "The crystal's relaxation began in space group Pm-3m with 5 atoms in the primitive cell, and didn't keep that symmetry."]}, "run_times": {"this_property": ["r²SCAN+U single point, 15 runs (spin-polarised): from 10 s (10 atoms, 4×4×4 k-mesh) to 25 s (20 atoms, 32 k-points) on 4 vCPUs (AMD EPYC), summing to 4.8 min.", "UppASD, classical Heisenberg Monte Carlo temperature scan with the model's ground state and spin waves (2 spins and 26 couplings per cell, supercells of some thousands of spins): 20 s on 16 vCPUs (AMD EPYC).", "Together these used 25 vCPU-minutes."]}}